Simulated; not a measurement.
{"formula": "MgSiO3", "space_group": "C2/c", "property": "point defect", "of": {"defect": "interstitial H"}, "method": {"name": "HSE06 supercell at one k-point, with the atoms held where r²SCAN left them after a search in PBEsol, and corrected for its size", "program": "VASP 6.6.1, with our DFT code for the band gap and the permittivities, and pydefect 0.10.1 for the correction", "known_error": "Hydrogen's levels were 0.09 eV from measured ones on average in eight semiconductors, though in wide gaps it came out deep where a shallow state is also seen."}, "notes": ["Charges from +1 to −1 were calculated, in a supercell of 80 atoms whose images lie 10.1 Å apart. There, at one mean-value k-point, away from Γ, VASP relaxed eleven defect structures with PBEsol, and then, with r²SCAN, the best at each charge that the defect held. A relaxation stops, often at its first step in the second functional, once it is predicted to gain under 4 meV more in the first or 8 meV in the second, and that gain is counted. One that runs out of steps may have up to 50 meV left. The size correction (after Kumagai and Oba) uses a static permittivity of 6.0 to 7.0 by axis.", "Only its likeliest places were calculated, so a lower one may have been missed. Only the nearest neighbours are listed, so longer bonds may be left out.", "The remaining notes are on the crystal's structure and ground state.", "The gap in r²SCAN is typically 20 to 30% too narrow, by our tests."], "caution": "Some of these results are doubtful; see the notes after them.", "structure": {"cell": {"a": 10.064, "b": 8.719, "c": 5.309, "beta": 112.5}, "sites": [["Mg", "4e", 0, 0.0976, 0.25], ["Mg", "4e", 0, 0.7378, 0.25], ["Si", "8f", 0.2081, 0.4097, 0.2039], ["O", "8f", 0.1183, 0.0931, 0.6647], ["O", "8f", 0.1222, 0.2521, 0.1579], ["O", "8f", 0.1513, 0.4709, 0.8827]], "relaxed_in": "r²SCAN", "starting_structure": "a calculated one from the Materials Project"}, "values": {"host_band_gap_eV": 6.58, "stable_charges": [1, -1], "transition_levels": [{"charges": "+1/-1", "above_valence_band_eV": 4.59, "below_conduction_band_eV": 1.99}]}, "ground_state": {"method": "r²SCAN", "program": "our DFT code", "energy_above_hull_meV_per_atom": 7, "magnetic_order": "none"}, "notes_on_the_results": {"notes": ["VASP then ran HSE06 on three of the defect's structures and on the perfect cell, with the atoms held. Those are the states that were stable in r²SCAN or might become so, and the hybrid hasn't tested any other charge. The valence-band top is the perfect cell's highest level, moved by r²SCAN's step from its k-point to the true top, and the gap of 6.6 eV is HSE06's by our DFT code.", "As the Fermi level rises through the gap, the defect's charge goes from +1 to −1. (+1/−1) lies 4.59 eV above the valence-band top and 1.99 eV below the conduction-band bottom. It takes more than one electron at once (negative U), and there the charge 0 lies 1.12 eV higher.", "Counting from the valence-band top, the study from r²SCAN's energies, in the same gap, has (+1/−1) at 4.54 eV.", "At a charge of +1, it has 1 O at 1.01 Å. At a charge of −1, it has 1 Si at 1.56 Å.", "HSE06 often makes so wide a gap too narrow, by a few tenths of an eV or, in the widest, by over 2 eV, so levels may lie further from one edge or both than is given, and one just inside the true gap may be missed.", "The remaining notes are on the crystal's structure and ground state.", "The crystal lies 7 meV per atom above another structure of this formula, a measured one (COD 1548551) in space group P2_1/c."]}, "run_times": {"this_property": ["Our DFT code, r²SCAN single point (20 atoms, 45 k-points): 10 s on 4 vCPUs (AMD EPYC 7R43).", "Our DFT code, HSE06 single point with band energies (20 atoms, 30 k-points, bands at 1 k-point): 41 s on 16 vCPUs (AMD EPYC).", "Our DFT code, r²SCAN single point with band energies (20 atoms, 100 k-points, bands at 4 k-points): 12 s on 4 vCPUs (AMD EPYC).", "Our DFT code, r²SCAN DFPT Γ-point phonons, permittivity and Born charges with their ground state (20 atoms, 45 k-points, further k-points of its own for the field's response): 2.0 min on 4 vCPUs (Intel Xeon Platinum 8488C).", "pydefect, finite-size charge corrections, 13 runs: 2 to 3 s each on 4 vCPUs, summing to 30 s.", "Its runs, timed or not, include those on the perfect crystal, and the semilocal search for the defect's structures."]}}